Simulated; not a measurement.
{"formula": "Tl6SI4", "space_group": "P4/mnc", "property": "relaxed structure and ground state", "method": {"name": "rVV10", "program": "VASP 6.6.1", "in_general": "The crystal is relaxed with density functional theory in VASP, a plane-wave PAW code, using rVV10, a nonlocal van der Waals functional, with spin. DFT starts from a learned potential's guess (PET-MAD or PET-OMat) where that lies near the starting structure, and from the starting structure too where the guess goes far. A few collinear magnetic orders are tried wherever a moment survives, and the relaxation keeps the starting symmetry unless such an order lowers it. All this is at 0 K, for perfectly ordered crystals, without zero-point energy, spin–orbit coupling or a Hubbard U. VASP gives the energies, forces and stresses, and our own optimiser moves the atoms and the cell, with the stress corrected for the finite cutoff.", "caveats": ["Spin–orbit coupling, which is left out, may narrow this gap. In our tests on 202 insulators with thallium, pooled over methods from PBE and r²SCAN to hybrids and G₀W₀, it took 0.15 eV off the gap in the median, and up to 1.0."]}, "values": {"volume_Å3_per_atom": 37.79, "density_g_per_cm3": 7.05, "formation_energy_eV_per_atom": -0.583, "band_gap_eV": 1.41, "least_direct_gap_eV": 1.41, "magnetic_order": "none"}, "structure": {"cell": {"a": 9.254, "c": 9.708}, "sites": [["Tl", "4e", 0, 0, 0.3018], ["Tl", "8h", 0.1112, 0.3111, 0], ["S", "2a", 0, 0, 0], ["I", "8g", 0.1605, 0.6605, 0.25]], "relaxed_in": "rVV10", "starting_structure": "a measured one from the Crystallography Open Database", "before_relaxation": {"space_group": "P4/mnc", "cell": {"a": 9.176, "c": 9.588}, "sites": [["Tl", "4e", 0, 0, 0.2984], ["Tl", "8h", 0.1076, 0.3101, 0], ["S", "2a", 0, 0, 0], ["I", "8g", 0.1623, 0.6623, 0.25]]}}, "measured": ["Measured at an unlisted temperature: a = 9.176 Å and c = 9.588 Å (Nguyen et al., Chemistry of Materials, 2013; COD 4001792). The relaxed volume is 3.0% larger. In the measured cell, the relaxed fractional coordinates put every atom within 0.04 Å of its measured place."], "notes_on_the_results": {"notes": ["Relaxed Tl₆SI₄: space group P4/mnc, 22 atoms in the primitive cell, 37.79 Å³ per atom, 7.05 g/cm³", "Neighbours: Tl1 has 1 S at 2.93 Å and 4 I at 3.51 Å. Tl2 has 1 S at 3.06 Å, 6 I (2 at 3.50, 2 at 3.51 and 2 at 4.07 Å) and 1 Tl at 4.06 Å. S has 6 Tl (2 at 2.93 and 4 at 3.06 Å). I has 8 Tl (2 at 3.50, 4 at 3.51 and 2 at 4.07 Å). The shortest Tl–Tl distance is 3.85 Å.", "Formation energy: −0.583 eV per atom, from hcp Tl (space group P6_3/mmc), orthorhombic S₈ (space group Fddd) and solid I₂ (space group Cmce).", "Magnetism: no moments survive from a start with parallel spins.", "Band gap (rVV10): 1.41 eV, direct, at Γ. Spin–orbit coupling, which is left out, may narrow this gap. In our tests on 202 insulators with thallium, pooled over methods from PBE and r²SCAN to hybrids and G₀W₀, it took 0.15 eV off the gap in the median, and up to 1.0."]}, "run_times": {"this_calculation": ["VASP, rVV10 single point (22 atoms, 8 k-points, spin-polarised, light settings): 2.5 min on 32 vCPUs (AMD EPYC).", "The learned potential PET-OMat, finite-difference Hessian to precondition DFT's relaxation, 2 runs (22 atoms): 11 s each on 4 vCPUs (AMD EPYC).", "VASP, rVV10 relaxation, 2 runs (22 atoms): 5.5 min (8 k-points, 5 steps) and 6.0 min (36 k-points, 3 steps) on 32 vCPUs (AMD EPYC).", "VASP, rVV10 single point with band energies (22 atoms, 3×3×3 k-mesh, bands at 57 k-points): 6.1 min on 32 vCPUs (AMD EPYC).", "Together these used 11 vCPU-hours."]}}